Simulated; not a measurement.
{"formula": "Mg2PoSe", "space_group": "I-42d", "property": "spin–orbit splittings at the band edges", "method": {"name": "r²SCAN with spin–orbit coupling", "program": "dft", "known_error": "In our tests on 11 semiconductors with no atom heavier than tellurium, r²SCAN's split-off energies were typically 5% under the measured ones (in Carrier and Wei, arXiv:cond-mat/0403409), while its gaps are usually too narrow, and its spin splittings have had only one test against measurement (Sakano et al., arXiv:1205.3005)."}, "notes": ["The bands, and so the gap, were made self-consistent with spin–orbit coupling, with no atom moved.", "The remaining notes are on the crystal's structure and ground state.", "Nearly all the compounds of Po from which the hull is built are copies of like elements' compounds, so a missing competing phase is likelier than usual.", "Without spin–orbit coupling, the gap in r²SCAN+rVV10 of a compound of Pb, Bi or Po can be far wider than the real one, as it is in PbTe and Bi₂Te₃.", "With spin–orbit coupling a gap in r²SCAN+rVV10 is usually too narrow, so it needn't be nearer the real one than the gap without."], "values": {"r²SCAN_gap_without_the_coupling_eV": 2.19, "r²SCAN_gap_with_the_coupling_eV": 1.74, "valence_top_at": "Γ", "conduction_bottom_at": "Γ", "valence_spin_splitting_meV": 0, "valence_spin_splitting_coefficient_α_eV_Å": "under 0.05", "conduction_spin_splitting_meV": 0, "conduction_spin_splitting_coefficient_α_eV_Å": "under 0.05"}, "structure": {"cell": {"a": 6.287, "c": 12.45}, "sites": [["Mg", "8d", 0.2869, 0.25, 0.125], ["Po", "4a", 0, 0, 0], ["Se", "4b", 0, 0, 0.5]], "relaxed_in": "r²SCAN+rVV10", "starting_structure": "a guess, made by putting other elements into another crystal's structure, with its cell estimated from like compounds, by learned potentials and a fit to DFT's volumes"}, "ground_state": {"method": "r²SCAN+rVV10", "program": "dft", "energy_above_hull_meV_per_atom": 30, "magnetic_order": "none"}, "notes_on_the_results": {"notes": ["Without the coupling, the valence edge at Γ has three levels within 248 meV. With it, the second pair of levels there lies 201 meV lower than the first, and the third 1.38 eV lower. The closest fit to one threefold level has a split-off energy of 1.26 eV. That doesn't count as a value, since without the coupling another level lies 1.22 eV lower, and the coupling here may be strong enough to mingle the two.", "Without the coupling, the conduction edge isn't a threefold level that lies clear of the other bands, so it gets no split-off energy.", "Spins at the valence edge: the band's two branches lie within 1 meV of each other. Near Γ they have no splitting that is linear in k, or one with a coefficient under 0.05 eV Å. The fit gives about 0.021, which is too small to be resolved here.", "Spins at the conduction edge: the band's two branches lie within 1 meV of each other. Near Γ they have no splitting that is linear in k, or one with a coefficient under 0.05 eV Å."]}, "run_times": {"this_property": ["r²SCAN single point, 2 runs (8 atoms): 9 s (36 k-points) and 17 s (147 k-points) on 4 vCPUs (Intel Xeon).", "r²SCAN single point with band energies, 2 runs (8 atoms, 36 k-points): 13 s (bands at 3 k-points) and 32 s (bands at 39 k-points) on 4 vCPUs (Intel Xeon).", "r²SCAN+SOC single point with band energies (8 atoms, 36 k-points, with a search for the band edges over many further k-points): 2.3 min on 16 vCPUs (Intel Xeon).", "Together these used 42 vCPU-minutes."]}}